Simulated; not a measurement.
{"formula": "Na2NpPuS4", "space_group": "P2/m", "property": "electric field gradients and quadrupole couplings", "method": {"name": "r²SCAN", "program": "dft", "known_error": "In our tests on 74 crystals, none a known magnet or with a U, 83 quadrupole couplings lay typically 10% from the measured ones, but small ones can be far off, and in four salts with nearly degenerate d orbitals Fe's Mössbauer splittings were mostly 1.6 to 3 times too large."}, "notes": ["The gradients are for atoms at rest. Vzz is the tensor's principal value of largest size. A coupling is the size of eQVzz/h, for the isotope's tabulated quadrupole moment Q (Stone, IAEA, INDC(NDS)-0833, 2021). A site's number counts its element's sites in the structure's order.", "Spin–orbit coupling is left out, which can move the gradients at and beside Np and Pu. In our tests it moved some heavy elements' by next to nothing, and Bi's in Bi₂Se₃ by over half.", "The gradients are those of the magnetic state, whose order, uneven filling of the orbitals or slight distortion can give a site a gradient or an asymmetry that the structure's symmetry forbids. Where it makes a site's atoms differ, the largest is given. An NQR line leaves out the hyperfine field of that order, which would split it.", "The remaining notes are on the crystal's structure and ground state.", "A partly filled 5f shell has several states in r²SCAN, and a calculation can end in one that is up to 0.1 eV per atom above the lowest, with another gap and another ranking of the magnetic orders.", "The ground state's moments on neptunium and plutonium are the spins alone, without the orbital moments that spin–orbit coupling brings. The real moments on neptunium and plutonium, and their order, may be quite different, or they may vanish.", "r²SCAN puts the filled 5f levels of neptunium and plutonium too high and the empty ones too low, so the real gap may be much wider than r²SCAN's.", "The ground state's two gaps alone don't show whether spin–orbit coupling has inverted the bands.", "With spin–orbit coupling a gap in r²SCAN is usually too narrow, unless the bands are inverted, so it needn't be nearer the real one than the gap without.", "r²SCAN can choose the wrong magnetic order, or give one to a crystal that really has none."], "caution": "The crystal's structure or ground state is in some doubt; see the notes after the results.", "values": {"sites": {"Na1": {"Vzz_1e21_V_per_m2": -0.073, "asymmetry": 0.26, "Vzz_axis": "at 49° to its shortest bond (to S)", "isotope": "23Na", "quadrupole_coupling_size_MHz": 0.183, "highest_NQR_line_MHz": 0.093}, "Na2": {"Vzz_1e21_V_per_m2": -0.079, "asymmetry": 0.08, "Vzz_axis": "along c", "isotope": "23Na", "quadrupole_coupling_size_MHz": 0.198, "highest_NQR_line_MHz": 0.099}, "Np": {"Vzz_1e21_V_per_m2": null}, "Pu": {"Vzz_1e21_V_per_m2": null}, "S1": {"Vzz_1e21_V_per_m2": -0.4, "asymmetry": 0.67, "isotope": "33S", "quadrupole_coupling_size_MHz": 0.671, "highest_NQR_line_MHz": 0.36}, "S2": {"Vzz_1e21_V_per_m2": 0.59, "asymmetry": 0.08, "isotope": "33S", "quadrupole_coupling_size_MHz": 0.983, "highest_NQR_line_MHz": 0.492}}}, "structure": {"cell": {"a": 7.068, "b": 4.11, "c": 7.007, "beta": 109.7}, "sites": [["Na", "1a", 0, 0, 0], ["Na", "1e", 0.5, 0.5, 0], ["Np", "1f", 0, 0.5, 0.5], ["Pu", "1g", 0.5, 0, 0.5], ["S", "2m", 0.2445, 0, 0.7322], ["S", "2n", 0.2564, 0.5, 0.2683]], "relaxed_in": "r²SCAN", "starting_structure": "a calculated one from the Alexandria database"}, "ground_state": {"method": "r²SCAN", "program": "dft", "energy_above_hull_meV_per_atom": 0, "magnetic_order": "ferromagnetic", "kind_of_order_is_decided_in_this_method": false}, "notes_on_the_results": {"notes": ["In 10²¹ V/m², Vzz comes out as +12.5 (asymmetry 0.06) at Np and +14.6 (asymmetry 0.24) at Pu. That isn't given as a value, since the f shell may be partly filled, and this calculation can't be relied on for which of its orbitals are filled.", "The remaining notes are on the crystal's structure and ground state.", "The magnetic order is undecided, since the lowest states are too close to rank with confidence."]}, "run_times": {"this_property": ["r²SCAN single point with electric field gradients (8 atoms, 288 k-points, spin-polarised): 5.6 min on 16 vCPUs (Intel Xeon)."]}}